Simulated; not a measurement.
{"material": "amorphous Zn₀.₆Ta₀.₄O₁.₆ on GaN", "family": "amorphous insulators on GaN and silicon carbide", "design": {"channel": "GaN", "host": "Zn", "guest": "Ta", "share": 0.4, "nitrogen": 0}, "what": "one cell of amorphous Zn₀.₆Ta₀.₄O₁.₆", "formula": "Ta18Zn27O72", "method": "Quenched from the melt with the learned potential PET-MAD, which also gave the vibrations, and relaxed with its cell in r²SCAN (our DFT code). The gap with vibrations is from one snapshot, so its difference from the gap at rest is noisy. A gap is at Γ. It passes over one filled level for every 20 anions, and up to as many empty ones that are spread over fewer than ten atoms. The optical permittivity is from r²SCAN in VASP.", "check_against_measurements": {"summary": "Barriers for holes were compared with 18 photoemission values from three groups, mostly of simple oxides on GaN. A change of insulator within one group's values was 0.63 eV off, against 1.03 eV for predicting no change, but among the metal oxides alone it was hardly better than predicting no change. Barriers for electrons failed the same check (1.6 eV off, no better than no change), and oxynitrides, the interface's own dipole and the other properties are unchecked.", "properties": {"barrier for holes": {"bar": "missed, with an error in a change of 0.63 eV, where 0.5 was allowed and predicting no change gives 1.03", "least_change_taken_as_resolved": "0.65 eV"}}, "failed": {"barrier for electrons": "an error in a change of 1.63 eV, against a bar of 0.50 and 1.60 for predicting no change"}}, "known_limit": "Against 12 measured cases on GaN and SiC, ten of this method's conduction edges were within about 0.8 eV, as often high as low. MgO's was about 3 eV too low, and that of an oxide of Al and Ti 1.5 eV too high. So a change in the barrier for electrons between insulators was no better than predicting none.", "caveats": ["By our own rule, a cell is partly crystallised if its cations' strongest Bragg peak is over half a perfect crystal's. Glassy ones have 0.15 to 0.4 of it, and some lie between.", "The hybrid's gaps of these glasses can miss those of real films by about 2 eV either way. Silica's is 9.9 eV against a measured 8.9 (Afanas'ev and Stesmans, 2000), and MgO's barriers on GaN are 2.3 eV for holes and 0.1 for electrons, against a measured 1.2 and 2.8 (Supardan and colleagues, 2019)."], "quench_ps": 15.9, "partly_crystallised": false, "density_g_cm3": 6.744, "optical_permittivity_zz": 3.84, "gap_ev": {"r2scan": 3.474, "hse06": 4.696, "dielectric_dependent_pbe0": 5.546, "dielectric_dependent_pbe0_with_vibrations": 5.28}, "cations": {"Ta": {"anions_around": 5.722, "median_bond_angstrom": 1.963}, "Zn": {"anions_around": 4.259, "median_bond_angstrom": 1.995}}, "largest_force_left_ev_angstrom": 0.019, "structure_from_learned_potential": {"lattice_angstrom": [[11.527, 0.0, 0.0], [0.0, 11.527, 0.0], [0.0, 0.0, 11.527]], "sites_fractional": [["O", 0.0251, 0.1433, 0.4844], ["O", 0.584, 0.1184, 0.325], ["O", 0.8422, 0.7517, 0.4755], ["O", 0.9709, 0.6827, 0.859], ["O", 0.2065, 0.3675, 0.3037], ["O", 0.706, 0.2996, 0.4968], ["O", 0.8029, 0.7287, 0.2511], ["Zn", 0.1961, 0.6038, 0.6198], ["O", 0.9314, 0.3559, 0.1421], ["O", 0.7219, 0.481, 0.9339], ["O", 0.5159, 0.2314, 0.9304], ["O", 0.799, 0.2794, 0.9789], ["O", 0.4593, 0.2976, 0.3323], ["O", 0.5378, 0.0752, 0.1141], ["Zn", 0.4995, 0.8313, 0.4719], ["O", 0.9956, 0.4274, 0.9092], ["Zn", 0.723, 0.6536, 0.0159], ["Zn", 0.2159, 0.6697, 0.8844], ["O", 0.0832, 0.2197, 0.7908], ["Zn", 0.1634, 0.1551, 0.0942], ["O", 0.4404, 0.0632, 0.8172], ["Zn", 0.1003, 0.3888, 0.1721], ["Zn", 0.5495, 0.8316, 0.0151], ["Ta", 0.5472, 0.9484, 0.7418], ["Zn", 0.3682, 0.4364, 0.3305], ["O", 0.9938, 0.1532, 0.0402], ["Ta", 0.4241, 0.0923, 0.9887], ["O", 0.286, 0.0789, 0.4165], ["O", 0.8077, 0.8091, 0.9979], ["Ta", 0.9892, 0.0722, 0.3509], ["Ta", 0.1613, 0.3922, 0.8574], ["Ta", 0.9837, 0.8062, 0.9599], ["O", 0.2467, 0.0019, 0.1824], ["O", 0.675, 0.3043, 0.7387], ["Zn", 0.7286, 0.1666, 0.3866], ["Zn", 0.7829, 0.9746, 0.9134], ["Ta", 0.8091, 0.877, 0.1721], ["O", 0.7563, 0.5225, 0.4222], ["O", 0.3351, 0.519, 0.6546], ["O", 0.8555, 0.9575, 0.3128], ["Zn", 0.2345, 0.1285, 0.7996], ["O", 0.8339, 0.5095, 0.6642], ["Ta", 0.8314, 0.4176, 0.5282], ["O", 0.6586, 0.8673, 0.3998], ["O", 0.4196, 0.8976, 0.3373], ["Ta", 0.4728, 0.5858, 0.5871], ["O", 0.5922, 0.6258, 0.2746], ["O", 0.2185, 0.5736, 0.4374], ["O", 0.2403, 0.782, 0.2469], ["Zn", 0.558, 0.9619, 0.263], ["Zn", 0.2558, 0.8929, 0.0542], ["Ta", 0.2591, 0.9382, 0.3273], ["Ta", 0.8732, 0.4344, 0.007], ["O", 0.0433, 0.7005, 0.3481], ["O", 0.2894, 0.3006, 0.8012], ["O", 0.887, 0.279, 0.6259], ["O", 0.2192, 0.7393, 0.7364], ["Zn", 0.5025, 0.5746, 0.1427], ["O", 0.3442, 0.5628, 0.2208], ["O", 0.4961, 0.4039, 0.1061], ["Ta", 0.7754, 0.9033, 0.5144], ["Zn", 0.6201, 0.3472, 0.9934], ["O", 0.9449, 0.9236, 0.5415], ["O", 0.0925, 0.154, 0.2559], ["O", 0.9739, 0.8241, 0.1299], ["O", 0.2456, 0.5163, 0.9214], ["Zn", 0.5122, 0.2272, 0.7613], ["Ta", 0.0317, 0.7943, 0.4821], ["O", 0.1978, 0.8427, 0.5082], ["O", 0.6099, 0.0967, 0.6787], ["O", 0.4424, 0.2488, 0.6034], ["O", 0.4333, 0.8328, 0.7639], ["O", 0.7765, 0.0756, 0.5239], ["Zn", 0.054, 0.2369, 0.6238], ["O", 0.4447, 0.9529, 0.5845], ["Ta", 0.5287, 0.2237, 0.2008], ["O", 0.8653, 0.5816, 0.0794], ["Zn", 0.6993, 0.4695, 0.7675], ["O", 0.0977, 0.5607, 0.1804], ["O", 0.412, 0.9237, 0.0116], ["Zn", 0.3936, 0.104, 0.5411], ["O", 0.1881, 0.3034, 0.5418], ["O", 0.1808, 0.3285, 0.0315], ["O", 0.3755, 0.2083, 0.1171], ["Zn", 0.9557, 0.6594, 0.205], ["O", 0.8248, 0.1019, 0.7948], ["Zn", 0.3414, 0.3706, 0.057], ["O", 0.571, 0.5438, 0.7032], ["O", 0.5962, 0.6854, 0.5085], ["Ta", 0.7571, 0.179, 0.6702], ["O", 0.1096, 0.4775, 0.7249], ["Zn", 0.5394, 0.3222, 0.4822], ["O", 0.9679, 0.9479, 0.8884], ["O", 0.5624, 0.6686, 0.0194], ["O", 0.3863, 0.7289, 0.56], ["O", 0.0839, 0.9337, 0.3525], ["O", 0.6475, 0.8722, 0.155], ["O", 0.2394, 0.9986, 0.6976], ["Zn", 0.9805, 0.1205, 0.8726], ["Ta", 0.8516, 0.1928, 0.1134], ["Zn", 0.1292, 0.4313, 0.4476], ["Ta", 0.2057, 0.63, 0.2824], ["O", 0.4727, 0.4774, 0.4661], ["Ta", 0.2992, 0.8555, 0.654], ["O", 0.0416, 0.6786, 0.5945], ["O", 0.2553, 0.0908, 0.9645], ["Zn", 0.2024, 0.2192, 0.3854], ["O", 0.6821, 0.2673, 0.1604], ["O", 0.153, 0.7911, 0.98], ["O", 0.9676, 0.4214, 0.4523], ["Zn", 0.9724, 0.5868, 0.7239], ["Ta", 0.6995, 0.6697, 0.3796], ["O", 0.6276, 0.9255, 0.8828], ["O", 0.8026, 0.0352, 0.083], ["Zn", 0.3134, 0.355, 0.6388], ["O", 0.8617, 0.1756, 0.2825], ["O", 0.6841, 0.8828, 0.6464]]}, "structure_after_r2scan": {"lattice_angstrom": [[11.566, -0.165, 0.063], [-0.165, 11.645, 0.03], [0.063, 0.03, 11.29]], "sites_fractional": [["O", 0.0363, 0.1445, 0.4948], ["O", 0.5581, 0.1117, 0.3524], ["O", 0.8462, 0.7581, 0.4787], ["O", 0.9663, 0.6836, 0.8585], ["O", 0.2067, 0.3659, 0.3014], ["O", 0.7068, 0.3022, 0.4963], ["O", 0.8007, 0.7294, 0.2511], ["Zn", 0.1968, 0.6083, 0.6159], ["O", 0.9338, 0.3544, 0.1477], ["O", 0.7258, 0.4816, 0.9318], ["O", 0.4868, 0.253, 0.9286], ["O", 0.7819, 0.2833, 0.9996], ["O", 0.4547, 0.2982, 0.3433], ["O", 0.5389, 0.0829, 0.1172], ["Zn", 0.4987, 0.828, 0.4707], ["O", 0.9944, 0.4239, 0.914], ["Zn", 0.7236, 0.6494, 0.0112], ["Zn", 0.21, 0.6734, 0.8838], ["O", 0.0809, 0.2221, 0.7931], ["Zn", 0.1615, 0.1484, 0.1016], ["O", 0.4576, 0.0613, 0.832], ["Zn", 0.1094, 0.3897, 0.1634], ["Zn", 0.5472, 0.8243, 0.0114], ["Ta", 0.5521, 0.9488, 0.7384], ["Zn", 0.364, 0.4351, 0.3306], ["O", 0.9908, 0.1574, 0.044], ["Ta", 0.4158, 0.0788, 0.997], ["O", 0.2942, 0.0818, 0.4149], ["O", 0.8056, 0.8062, 0.9972], ["Ta", 0.9884, 0.0644, 0.3676], ["Ta", 0.1592, 0.3961, 0.855], ["Ta", 0.9824, 0.81, 0.9552], ["O", 0.2485, 0.0008, 0.1842], ["O", 0.6747, 0.3035, 0.7452], ["Zn", 0.7175, 0.1719, 0.3783], ["Zn", 0.7833, 0.9732, 0.9121], ["Ta", 0.8044, 0.8763, 0.1704], ["O", 0.7569, 0.5243, 0.4204], ["O", 0.3296, 0.5182, 0.655], ["O", 0.8506, 0.9536, 0.3164], ["Zn", 0.2277, 0.1338, 0.7974], ["O", 0.8349, 0.5122, 0.6602], ["Ta", 0.8347, 0.4197, 0.5234], ["O", 0.6569, 0.8634, 0.3974], ["O", 0.4168, 0.8934, 0.3358], ["Ta", 0.4688, 0.5871, 0.5915], ["O", 0.5909, 0.6189, 0.2755], ["O", 0.2168, 0.5769, 0.4343], ["O", 0.2421, 0.7806, 0.2376], ["Zn", 0.5536, 0.9667, 0.2581], ["Zn", 0.2538, 0.8685, 0.08], ["Ta", 0.2605, 0.9422, 0.3365], ["Ta", 0.8722, 0.4341, 0.0145], ["O", 0.0434, 0.6991, 0.3442], ["O", 0.2855, 0.305, 0.7989], ["O", 0.8873, 0.285, 0.6247], ["O", 0.2198, 0.7416, 0.7328], ["Zn", 0.5037, 0.5647, 0.1406], ["O", 0.3469, 0.5623, 0.2173], ["O", 0.5134, 0.388, 0.1165], ["Ta", 0.7768, 0.9097, 0.5045], ["Zn", 0.6202, 0.3456, 0.9777], ["O", 0.9491, 0.9373, 0.5235], ["O", 0.0937, 0.1441, 0.2649], ["O", 0.9707, 0.8285, 0.1276], ["O", 0.2404, 0.5224, 0.9152], ["Zn", 0.506, 0.2258, 0.7583], ["Ta", 0.0265, 0.7959, 0.4751], ["O", 0.2034, 0.8494, 0.503], ["O", 0.609, 0.0998, 0.6723], ["O", 0.4472, 0.249, 0.5986], ["O", 0.4343, 0.837, 0.7638], ["O", 0.7793, 0.0801, 0.5183], ["Zn", 0.0539, 0.2469, 0.6265], ["O", 0.4483, 0.9567, 0.5811], ["Ta", 0.5218, 0.2321, 0.2079], ["O", 0.8634, 0.5797, 0.0846], ["Zn", 0.6992, 0.4724, 0.7623], ["O", 0.1001, 0.5603, 0.1727], ["O", 0.4081, 0.9153, 0.0224], ["Zn", 0.4468, 0.1071, 0.4957], ["O", 0.1899, 0.3093, 0.5399], ["O", 0.1867, 0.3257, 0.0244], ["O", 0.3719, 0.2011, 0.1276], ["Zn", 0.957, 0.6622, 0.2018], ["O", 0.8213, 0.1073, 0.796], ["Zn", 0.3589, 0.335, 0.0173], ["O", 0.5652, 0.5388, 0.7075], ["O", 0.5982, 0.6853, 0.514], ["Ta", 0.7563, 0.1837, 0.6692], ["O", 0.102, 0.4774, 0.7194], ["Zn", 0.5458, 0.3393, 0.4879], ["O", 0.9629, 0.9505, 0.882], ["O", 0.5625, 0.6627, 0.0166], ["O", 0.3866, 0.7283, 0.5623], ["O", 0.084, 0.9284, 0.348], ["O", 0.6431, 0.871, 0.1538], ["O", 0.242, 0.9954, 0.7118], ["Zn", 0.9772, 0.1213, 0.875], ["Ta", 0.8518, 0.192, 0.1258], ["Zn", 0.1299, 0.4312, 0.4451], ["Ta", 0.2089, 0.6285, 0.275], ["O", 0.4701, 0.4841, 0.4641], ["Ta", 0.3001, 0.8621, 0.6527], ["O", 0.0444, 0.6865, 0.5933], ["O", 0.2546, 0.0941, 0.965], ["Zn", 0.203, 0.217, 0.3894], ["O", 0.6876, 0.246, 0.2023], ["O", 0.1485, 0.7946, 0.9769], ["O", 0.9685, 0.4264, 0.4417], ["Zn", 0.9736, 0.5885, 0.7224], ["Ta", 0.6971, 0.6674, 0.3796], ["O", 0.6304, 0.9177, 0.8811], ["O", 0.8028, 0.035, 0.0863], ["Zn", 0.3209, 0.3522, 0.6329], ["O", 0.8704, 0.1688, 0.2938], ["O", 0.6878, 0.8899, 0.6435]]}, "run_times": ["r²SCAN and HSE06 on the channel's crystal in our DFT code (4 atoms): 11 s on 16 vCPUs (Intel Xeon).", "melt, quench and vibrations of the glass with PET-MAD, 6 runs (117 atoms): 2,397 to 2,559 s each on 4 vCPUs (AMD EPYC).", "r²SCAN relaxation of the glass in our DFT code, 6 runs (117 atoms): 251 to 1,018 s each on 16 vCPUs (AMD EPYC, Intel Xeon).", "levels of the glass in our DFT code, once with HSE06 and twice with dielectric-dependent PBE0, 6 runs (117 atoms): 317 to 947 s each on 16 vCPUs (AMD EPYC, Intel Xeon).", "melt and quench of the insulator on the channel with PET-MAD, 10 runs (294 atoms): 1,583 to 2,956 s each on 16 vCPUs (AMD EPYC).", "r²SCAN relaxation of the stack in our DFT code, 10 runs (384 atoms): 412 to 1,268 s each on 16 vCPUs (AMD EPYC, Intel Xeon)."]}